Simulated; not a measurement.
{"formula": "CeCo9Ge4", "space_group": "I4/mcm", "property": "orbital make-up of the electronic states", "method": {"name": "r²SCAN, with Löwdin's projections of the states", "program": "our DFT code", "known_error": "In our tests on 61 crystals, our DFT code and VASP agreed within 0.05 eV on a centre and 1 point on a share nine times in ten, but another choice of orbitals often changes a share by 10 to 60% of itself, and typically moves a centre by 0.1 eV, or by 0.3 for an early metal's d and 0.7 for a metal's p."}, "notes": ["Our DFT code projects the states on free atoms' orbitals, made orthogonal by Löwdin's method, and our own script averages over energy, so counts and shares are approximate.", "A shell's centre is the mean energy of the middle 80% of its filled states, over all its element's atoms, and its marks are the means around their 10% and 90% points. Its count includes its share of the bonds, so a formally empty shell has one too.", "Energies are from the Fermi level, and states are counted down to −12 eV, or −17 for Ce 5d, Ge 4s and Ge 4p. A shell may have gaps between its marks, so its centre is a mean and needn't be a level. Weight in a distant band can pull a mark far out, and the centre too.", "Densities of states are of both spins, and are converged to about 5%, except beside narrow peaks and in dips. Those at the Fermi level are averaged over about 0.1 eV, so beside a steep edge they take in its tail.", "The rest of the states lies in shells that aren't named, such as most elements' outer s, or in no orbital, as between the atoms. Most metals' empty p shells aren't projected on, so their neighbours' counts and shares take in part of that weight.", "The d shell of Ce is wide enough to take in part of the neighbours' states, so its weight in the filled states and at the Fermi level can be too high.", "These states are calculated without spin–orbit coupling, which would split Ce 4f.", "The remaining notes are on the crystal's structure and ground state.", "r²SCAN leaves the 4f electron of trivalent Ce at the Fermi level, which can make an insulator a metal. A partly filled 4f shell has several states in r²SCAN, and a calculation can end in one that is up to 0.1 eV per atom above the lowest. r²SCAN puts the magnetic metals Cr, Fe and Co too low in energy beside many of their compounds, so one that has been made can seem unstable, most of all where that element is among its competing phases.", "r²SCAN can give a metal moments that are too large, or that the real one lacks, and can choose the wrong order."], "caution": "The crystal's structure or ground state is in some doubt; see the notes after the results.", "values": {"filled_shells": {"Ce 5d": {"electrons_per_atom": 2.4, "centre_eV": -2.89, "lower_mark_eV": -8.1, "upper_mark_eV": -0.5}, "Ce 4f": {"electrons_per_atom": 1.2, "centre_eV": -0.4, "lower_mark_eV": -2.1, "upper_mark_eV": -0.1}, "Co 3d": {"electrons_per_atom": 7.8, "centre_eV": -2.44, "lower_mark_eV": -4.6, "upper_mark_eV": -0.6}, "Ge 4s": {"electrons_per_atom": 1.4, "centre_eV": -9.62, "lower_mark_eV": -11.3, "upper_mark_eV": -4.4}, "Ge 4p": {"electrons_per_atom": 3.1, "centre_eV": -4.12, "lower_mark_eV": -6.7, "upper_mark_eV": -1.2}}, "states_at_the_fermi_level_per_eV_per_atom": 0.68, "mean_states_per_eV_per_atom_in_ranges_from_the_fermi_level": {"−1.5 to 0 eV": 1.08, "−0.3 to 0 eV": 0.99, "0 to 0.3 eV": 0.58, "0 to 1.5 eV": 1.2}, "shares_at_the_fermi_level_percent": {"Co 3d": 59, "Ce 4f": 19, "Ge 4p": 11, "Ce 5d": 4, "Ge 4s": 1, "the rest": 6}, "states_at_the_fermi_level_per_eV_per_atom_of_its_element": {"Ce 5d": 0.39, "Ce 4f": 1.76, "Co 3d": 0.62, "Ge 4s": 0.032, "Ge 4p": 0.27}}, "structure": {"cell": {"a": 7.881, "c": 11.913}, "sites": [["Ce", "4a", 0, 0, 0.25], ["Co", "4d", 0, 0.5, 0], ["Co", "16k", 0.0623, 0.1978, 0], ["Co", "16l", 0.1188, 0.6188, 0.3243], ["Ge", "16l", 0.1756, 0.6756, 0.129]], "relaxed_in": "r²SCAN", "starting_structure": "a calculated one from the Materials Project"}, "ground_state": {"method": "r²SCAN", "program": "our DFT code", "energy_above_hull_meV_per_atom": 31, "magnetic_order": "ferromagnetic", "kind_of_order_is_decided_in_this_method": false}, "notes_on_the_results": {"notes": ["Within 1.5 eV of the Fermi level the density of states, per eV and atom and averaged over about 0.1 eV, is highest (2.46) at +1.40 eV. Within 1.5 eV of the Fermi level it is lowest (0.52) at +0.15 eV.", "The remaining notes are on the crystal's structure and ground state.", "The magnetic order is undecided, since the lowest states are too close to rank with confidence."]}, "run_times": {"this_property": ["Our DFT code, r²SCAN single point with density of states (28 atoms, 6×6×6 k-mesh, 11×11×11 k-mesh for the density of states, spin-polarised): 2.4 min on 16 vCPUs (AMD EPYC)."]}}